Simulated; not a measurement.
{"property": "adsorption energy", "adsorbate": "Si(OEt)4", "adsorbate_name": "tetraethoxysilane", "adsorbate_formula": "C8H20O4Si", "surface": "bare Ta(110)", "series": ["Adsorption of the compounds SiX4 on bare Ta(110), changing the ligands", "Adsorption of Si(OEt)4 on the close-packed faces of bare metals, changing the metal"], "definition": "The energy of the slab with one adsorbate, less those of the relaxed clean slab and the free adsorbate, so that a negative one means binding. It has no zero-point, thermal or spin–orbit term.", "method": "Plane-wave PAW DFT, with a dipole correction and Gaussian smearing of 0.2 eV, extrapolated to none. r²SCAN+rVV10 relaxed the slabs at a cutoff of 570 eV with a shifted 3×3 mesh. rev-vdW-DF2 and vdW-DF2 each relaxed the lowest structure and its references again, with no search of its own (so a looser form may be lower in it) and with the slab scaled to its own lattice, at 510 eV (570 for vdW-DF2). The free adsorbate is in a box, at Γ with 0.01 eV of smearing, relaxed from a conformer that the learned potential OrbMol chose. The DFT code's cutoffs are the middle of a smooth edge, and its single points have its search for lower electronic states. The slab's runs have no spin.", "slab": "The slab was cut from the bulk crystal, with 4 atomic layers. The lowest 2 are held at the bulk's places. Its cell has 64 Ta, and one adsorbate on one side, which is 0.81 per nm².", "search": "The learned potential PET-MAD with D3 and another learned potential proposed poses from 240 starts and 48 further moves. DFT took a few steps in 14 trials, and went on to relax 2. The search was for the whole molecule, and didn't look for its reactions, whose products may lie much lower. Starts were put in contact, so a barrier may lie between the gas and a structure here.", "known_errors": "Against 16 measured energies of NH₃ and small organic molecules on Cu, Ag, Au and Pt, r²SCAN+rVV10 failed our check. It missed them by 0.22 eV on average (31% of their mean), always binding too strongly, and changes between like cases by 0.22 eV (42%). The other methods' errors in the energies were 11% in rev-vdW-DF2, 34% in vdW-DF2 and 55% in RPBE (4 cases). None of those adsorbates had Si. Against the RPA on its own structures, on Cu, Ru, Mo and TiN, r²SCAN+rVV10 bound molecules more strongly by 0.42 eV on average (44%, in 38 cases), and atoms and radicals by 0.45 eV (12%, in 17). rev-vdW-DF2 did so by 21% and 13%. In 70 random cases, two searches that were at least as thorough as this one differed by over 0.05 eV in five (by up to 1.2 eV, or about 50%), and in a sixth only one of them found a minimum with the molecule whole. So a lower structure is missed in a few per cent or more. In 25 cases, 1.3 to 2 times the area moved the energy by 0.02 eV on average (1%), and 0.19 at most. On ten metallic faces two more held layers moved CO's and O's energies by 0.06 eV on average (2%), and by 0.13 at most.", "adsorption_energy_eV": {"r²SCAN+rVV10": -2.62, "rev-vdW-DF2": -2.19, "vdW-DF2": -1.27}, "agreement": "The 3 functionals agree on the sign. They span 1.35 eV, or 52% of r²SCAN+rVV10's value.", "lower_product_from_another_start": {"about": "So in r²SCAN+rVV10 the whole adsorbate is at best metastable. The barrier to this wasn't calculated and may be high, and other products may lie lower.", "binding": "It is split into C6H15O3Si (bonded to the surface's Ta) and C2H5O (bonded to the surface's Ta). Within the adsorbate 1 Si–O bond opened.", "energy_from_the_same_zero_eV": {"r²SCAN+rVV10": -4.21, "rev-vdW-DF2": -3.66, "vdW-DF2": -2.83}}, "log10_of_the_desorption_rate_per_s": {"about": "Only an estimate, which takes the binding energy for the barrier. Its prefactor of 1e16 per second is assumed, and could be off by two or three powers of ten. Each 0.1 eV of error in the energy is about another, and r²SCAN+rVV10 mostly binds too strongly, so the true rate is probably higher, and may lie outside the range. A reaction may come first.", "150 °C": {"r²SCAN+rVV10": -15, "range_over_the_functionals": [-15, 1]}, "300 °C": {"r²SCAN+rVV10": -7, "range_over_the_functionals": [-7, 5]}}, "in_r²SCAN+rVV10": {"geometry": {"about": "A bond here is a distance within 0.4 Å of the sum of two covalent radii, or 0.3 Å with H.", "binding": "3 of its O are each bonded to 1 Ta of the surface.", "bonds_to_the_surface": {"adsorbate O (which had bonds to 1 C and 1 Si) to surface Ta": {"ang": [2.09, 2.1, 2.22], "bond_index_ICOBI": [0.46, 0.45, 0.36]}}, "height_of_its_lowest_O_over_the_outermost_Ta_ang": 2.24, "its_most_changed_bonds_free_and_adsorbed_ang": {"Si–O": [[1.625, 1.816], [1.625, 1.811], [1.625, 1.738], [1.625, 1.65]], "C–O": [[1.427, 1.454], [1.427, 1.446], [1.427, 1.442], [1.427, 1.425]], "C–H": [[1.092, 1.104], [1.091, 1.097], [1.091, 1.097], [1.091, 1.094]]}, "largest_move_in_the_slab_but_for_H_ang": {"Ta": 0.24}, "shortest_distance_to_its_periodic_images_ang": 3.9}, "parts_of_the_energy_eV": {"straining_the_slab": 0.5, "straining_the_adsorbate": 4.15, "between_its_periodic_images_without_the_slab": -0.01, "joining_the_two_in_those_shapes": -7.26}, "rVV10's_term_within_the_whole_eV": -1.0, "bader_charges_e": {"net_on_the_adsorbate's_atoms": -1.17, "at_its_closest_bonds_before_and_after": {"adsorbate O (which had bonds to 1 C and 1 Si)": [-1.42, -1.38], "surface Ta": [-0.13, 0.44]}}, "dipole_of_the_free_adsorbate_debye": 0.01, "work_function_clean_and_covered_eV": [4.98, 3.4], "d_band_centre_of_the_clean_site_from_the_fermi_level_eV": {"Ta": 1.24}, "structure": {"about": "In Å, from the slab's nearest atom, with z along the outward normal.", "cell_ang": [[11.41, 0.0, 0.0], [-3.803, 10.757, 0.0], [0.0, 0.0, 31.0]], "adsorbate": ["Si -1.23 -1.12 2.18", "C -3.40 -4.35 3.33", "C -3.37 -2.90 2.93", "O -2.24 -2.62 2.07", "H -2.53 -4.63 3.92", "H -3.44 -5.01 2.45", "H -4.30 -4.55 3.92", "H -3.28 -2.25 3.80", "H -4.29 -2.61 2.40", "C -0.74 -2.87 5.64", "C -0.25 -2.66 4.23", "O -0.74 -1.42 3.72", "H -0.34 -3.79 6.05", "H -0.42 -2.04 6.28", "H -1.83 -2.92 5.68", "H 0.84 -2.64 4.20", "H -0.57 -3.49 3.58", "C 1.88 0.43 3.42", "C 0.56 1.07 3.07", "O -0.16 0.33 2.06", "H 1.74 -0.58 3.78", "H 2.54 0.42 2.55", "H 2.37 1.02 4.20", "H -0.09 1.13 3.95", "H 0.70 2.08 2.66", "C -4.39 0.82 3.63", "C -2.93 0.86 3.24", "O -2.67 -0.14 2.22", "H -4.66 -0.15 4.04", "H -4.58 1.58 4.39", "H -5.02 1.04 2.77", "H -2.64 1.83 2.84", "H -2.29 0.62 4.09"], "nearest_atoms_of_the_slab": ["Ta 0.00 0.00 0.00", "Ta -1.88 -2.67 0.01", "Ta -2.92 0.07 0.02", "Ta -4.81 -2.68 -0.26", "Ta -3.79 -5.38 -0.26", "Ta 2.85 0.02 -0.23", "Ta -5.74 0.04 -0.20", "Ta 1.92 2.71 -0.26", "Ta -3.83 2.73 -0.20", "Ta -0.96 2.76 -0.25", "Ta 0.95 -2.68 -0.21", "Ta -0.94 -5.36 -0.23", "Ta -6.67 2.72 -0.20"]}}, "as_the_other_functionals_relaxed_it": {"rev-vdW-DF2": {"lattice_longer_by_percent": 0.2, "bond_from_its_O_to_Ta_ang": 2.1}, "vdW-DF2": {"lattice_longer_by_percent": 2.7, "bond_from_its_O_to_Ta_ang": 2.14}}, "orbital_levels_from_the_vacuum_eV": {"about": "An empty level within 1.2 eV of the vacuum is left out.", "r²SCAN+rVV10": {"free_adsorbate": {"highest_filled": -6.66}}}, "runs_below": "They are those on the slab with its adsorbate, and any that ran out of memory. The references' had like inputs, and are left out with their warnings. The first steps were stopped after six on purpose, which the DFT code can call a failure.", "run_times": ["run in the DFT code that needed more memory, 15 runs: 47 to 957 s each on 8 vCPUs (AMD EPYC, Intel Xeon).", "relaxations with a learned potential, and not DFT (97 atoms): 80 s on one shared H100.", "search for poses with the learned potential PET-MAD-S 1.6.0 and D3 (97 atoms): 865 s on 16 vCPUs (Intel Xeon).", "r²SCAN+rVV10 first steps from several poses in the DFT code, 4 runs (97 atoms): 2,060 to 6,915 s each on 16 vCPUs (Intel Xeon).", "r²SCAN+rVV10 relaxation, 2 runs (97 atoms): 2,176 to 2,902 s each on 16 vCPUs (AMD EPYC).", "r²SCAN+rVV10 single point, 2 runs (97 atoms): 1,106 to 1,489 s each on 16 vCPUs (Intel Xeon).", "rev-vdW-DF2 relaxation, 2 runs (97 atoms): 771 to 2,114 s each on 16 vCPUs (AMD EPYC, Intel Xeon).", "rev-vdW-DF2 single point, 2 runs (97 atoms): 134 to 174 s each on 16 vCPUs (AMD EPYC, Intel Xeon).", "vdW-DF2 relaxation, 2 runs (97 atoms): 2,305 to 2,455 s each on 16 vCPUs (AMD EPYC, Intel Xeon).", "vdW-DF2 single point, 2 runs (97 atoms): 240 to 334 s each on 16 vCPUs (AMD EPYC, Intel Xeon)."]}